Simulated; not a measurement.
{"formula": "Ta2O5", "space_group": "C2/c", "property": "quasiparticle band gap", "method": {"name": "G₀W₀ from r²SCAN, without phonons or spin–orbit coupling, but for the values that name the coupling", "program": "dft", "known_error": "In our tests on 47 oxides of early transition metals, G₀W₀ from r²SCAN was nearly always too wide: by 0.3 eV on average against ten band gaps, and by 1.2 against 37 edges of absorption. With Ti, V or Cr that is probably partly because our basis is incomplete."}, "notes": ["For the gap with spin–orbit coupling, each band edge is moved as the coupling moves it in r²SCAN.", "Excitons absorb light below this gap: by some tens of meV in a covalent semiconductor, by up to several tenths of an eV in an oxide, and by 1 to 4 eV where molecular ions or separate groups, such as NO₂⁻ or VO₄³⁻, hold them.", "The DFT code gives the quasiparticle levels, and our own scripts extrapolate them in plane waves and k-points and interpolate them onto a denser mesh of k-points.", "Coordinates of k are in the reciprocal axes of the conventional cell."], "structure": {"cell": {"a": 12.82, "b": 4.867, "c": 5.534, "beta": 103.83}, "sites": [["Ta", "8f", 0.1402, 0.2463, 0.2654], ["O", "4e", 0, 0.1031, 0.25], ["O", "8f", 0.1102, 0.4453, 0.9751], ["O", "8f", 0.2049, 0.0706, 0.6275]], "relaxed_in": "r²SCAN", "starting_structure": "a calculated one from the Open Quantum Materials Database"}, "values": {"band_gap_eV": 5.0, "gap_type": "indirect", "valence_top_at": "Γ", "conduction_bottom_at": "near k = (0.17, 0.44, −0.08)", "least_direct_gap_eV": 5.16, "least_direct_gap_at": "near k = (0.78, 0.01, −0.27)", "numerical_error_eV": 0.08, "quasiparticle_weight_at_valence_top": 0.75, "quasiparticle_weight_at_conduction_bottom": 0.81, "gap_between_the_same_states_in_r²SCAN_eV": 3.67, "gap_between_the_same_states_with_bare_exchange_eV": 13.8, "band_gap_with_spin_orbit_eV": 4.96, "conduction_bottom_with_spin_orbit_at": "near k = (0.1, 0.46, −0.06)", "least_direct_gap_with_spin_orbit_eV": 5.14}, "measured": ["Measured on Ta2O5 (phase not stated): band gap 4.2 eV (300 K).", "Measured on Ta2O5 (Amm2): band gap 4.0 eV (powder, diffuse reflectance).", "Measured on Ta2O5 (phase not stated): band gap 4.0 eV (approximate).", "Measured on Ta2O5 (phase not stated): band gap 4.0 eV (n-type)."], "ground_state": {"method": "r²SCAN", "program": "dft", "energy_above_hull_meV_per_atom": 0, "band_gap_eV": 3.67, "band_gap_with_spin_orbit_eV": 3.63, "magnetic_order": "none"}, "notes_on_the_results": {"notes": ["On 48 k-points, with the screening and the empty bands cut off at 100 eV, G₀W₀'s gap is an unconverged 4.67 eV. Extrapolating the mesh, from 16 and 48 points, changes that by −0.01 eV. Extrapolating the basis, by runs with harder PAW files and cutoffs of up to 260 eV on a coarser mesh, and by a remainder that is fitted to higher cutoffs in small cells, changes it by +0.33 eV. An edge lies between the mesh's points, where the correction is interpolated. The numerical error is about ±0.08 eV, mostly from the basis."]}, "run_times": {"this_property": ["G₀W₀@r²SCAN quasiparticle energies with their ground state, 4 runs (14 atoms): from 2.8 min (2×2×2 k-mesh, 437 bands, 100 eV screening cutoff) to 17 min (2×2×2 k-mesh, 891 bands, 165 eV screening cutoff) on 4 vCPUs (AMD EPYC), summing to 28 min.", "G₀W₀@r²SCAN quasiparticle energies with their ground state, 2 runs (14 atoms): 6.7 min (48 k-points, 437 bands, 100 eV screening cutoff) and 19 min (2×2×2 k-mesh, 1,680 bands, 260 eV screening cutoff) on 16 vCPUs (AMD EPYC).", "r²SCAN single point with band energies, 2 runs (14 atoms, 60 k-points): 6 s (bands at 3 k-points) and 10 s (bands at 17 k-points) on 4 vCPUs (AMD EPYC).", "r²SCAN+SOC single point with band energies (14 atoms, 60 k-points, with a search for the band edges): 1.8 min on 16 vCPUs (AMD EPYC).", "Together these used 9.1 vCPU-hours."]}}